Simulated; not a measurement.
{"material": "NiB on Ge(001)", "family": "metallic compounds on silicon and germanium", "design": {"semiconductor": "Ge", "face": "(001)", "contact": "NiB"}, "name": "NiB on Ge(001)", "semiconductor": "Ge", "semiconductor_face": "(001)", "contact": "NiB", "contact_structure": "relaxed from COD 9008947", "contact_space_group": "Cmcm", "spin": "none, so any magnetic order is left out", "terminating_element": null, "segregated_element": null, "method": "Periodic cells of alternating semiconductor and contact, each with two interfaces and its own orientation of the contact, which takes the strain. The learned potential PET-MAD chose each cell's endings and arrangement. Our DFT code then relaxed all but the semiconductor's middle in r²SCAN (PAW, 480 eV). A barrier joins r²SCAN's Fermi level to the bulk's HSE06 band edges through the electrostatic potential in that middle, with spin–orbit coupling in the valence edge. It and the interface energy are means of the cell's two interfaces. The interface energy is against the bulk semiconductor and the strained contact, whose strain energy is the learned potential's, at the chemical potentials given, which are in the middle of any range that is left free, and against the pure element for any added atoms. That with no reservoir has each cell at the potentials that favour it least, of those that the two crystals allow. A relaxation has settled once its forces are under 0.12 eV/Å and the next step promises under 0.03 eV, or once they are under 0.35 eV/Å and two steps have gained under 0.03 eV.", "check_against_measurements": {"summary": "This method failed its comparison with measurements on such contacts. Against published barriers of 12 compound contacts on Si and Ge, half of them sputtered nitrides and most with one reading, it was 0.30 eV off (root mean square). The difference between two contacts was 0.36 eV off, which is worse than the 0.26 eV of predicting none, and had the right sign in only 7 of 18 pairs that differ by 0.2 eV or more. Three of the nitrides, including the worst miss, had an amorphous layer at the interface, which the calculation lacks, but it fails without them too. SiGe and interface energies are unchecked. So these values are this method's, and aren't known to be a real contact's.", "properties": {}}, "known_limit": "In the comparison with measurements, six of the seven contacts on Ge whose electron barriers were calculated under 0.35 eV measure 0.49 to 0.60 eV. So a low calculated electron barrier on Ge, or a high one for holes, is probably not a real contact's.", "notes": ["every interface is clean and at 0 K; the search lets the outer 3 to 4 Å of each crystal mix, which for a reactive metal can take up most or all of the contact, as that may be only 11 Å thick", "the search is short and can miss the lowest arrangement, and the barriers have no image lowering or band bending", "the k-mesh is shifted to leave out the zone's centre, so states at a band's very edge aren't sampled; a negative barrier means that the Fermi level lies in the band, and its size is rough", "VASP supplied the band edges' small steps from the k-mesh to the true extrema, and the spin–orbit shift"], "caution": "Some of these results are doubtful; see the notes after them.", "electron_barrier_eV": 0.63, "hole_barrier_eV": 0.03, "hse06_band_gap_eV": 0.65, "interface_energy_J_per_m2": 0.74, "interface_energy_with_no_reservoir_J_per_m2": 1.14, "values_are": "means over the cells", "cells_without_a_result": 0, "barrier_standard_error_eV": 0.1, "barrier_standard_error_is": "from the 0.14 eV by which such a contact's cells usually scatter", "chemical_potentials_against_the_elements_eV": {"Ge": 0.0, "Ni": -0.25, "B": -0.25}, "cells": [{"contact_face": "(110)", "contact_strains_percent": [2.0, 1.6], "area_angstrom2": 96.6, "formula": "B64Ge108Ni81", "electron_barrier_eV": 0.67, "hole_barrier_eV": -0.02, "interface_energy_J_per_m2": 0.52, "k_mesh": [4, 2, 1], "largest_force_eV_per_angstrom": 0.043, "relaxation_settled": true, "thickest_mixed_layer_angstrom": 0.5, "contact_atoms": 145, "contact_atoms_over_3.6_angstrom_from_the_semiconductors": 89, "structure_from_the_learned_potential": {"lattice_angstrom": [[8.027, 0.0, 0.0], [0.0, 12.04, 0.0], [1.915, -4.953, 38.184]], "species": ["Ni", "Ni", "Ni", "Ni", "Ni", "Ni", "Ni", "Ni", "B", "B", "B", "B", "B", "B", "B", "B", "B", "B", "B", "B", "B", "B", "B", "B", "Ni", "Ni", "Ni", "Ni", "Ni", "Ni", "Ni", "Ni", "Ni", "Ni", "Ni", "Ni", "Ni", "Ni", "Ni", "Ni", "Ge", "Ge", "Ge", "Ge", "Ge", "Ge", "Ge", "Ge", "Ge", "Ge", "Ge", "Ge", "Ge", "Ge", "Ge", "Ge", "Ge", "Ge", "Ge", "Ge", "Ge", "Ge", "Ge", "Ge", "Ge", "Ge", "Ge", "Ge", "Ge", "Ge", "Ge", "Ge", "Ge", "Ge", "Ge", "Ge", "Ge", "Ge", "Ge", "Ge", "Ge", "Ge", "Ge", "Ge", "Ge", "Ge", "Ge", "Ge", "Ge", "Ge", "Ge", "Ge", "Ge", "Ge", "Ge", "Ge", "Ge", "Ge", "Ge", "Ge", "Ge", "Ge", "Ge", "Ge", "Ge", "Ge", "Ge", "Ge", "Ge", "Ge", "Ge", "Ge", "Ge", "Ge", "Ge", "Ge", "Ge", "Ge", "Ge", "Ge", "Ge", "Ge", "Ge", "Ge", "Ge", "Ge", "Ge", "Ge", "Ge", "Ge", "Ge", "Ge", "Ge", "Ge", "Ge", "Ge", "Ge", "Ge", "Ge", "Ge", "Ge", "Ge", "Ni", "Ge", "Ge", "Ge", "Ge", "Ge", "Ge", "Ni", "Ni", "Ni", "Ni", "Ni", "Ni", "Ni", "Ni", "Ni", "Ni", "Ni", "Ni", "Ni", "Ni", "Ni", "Ni", "B", "B", "B", "B", "B", "B", "B", "B", "B", "B", "B", "B", "B", "B", "B", "B", "Ni", "Ni", "Ni", "Ni", "Ni", "Ni", "Ni", "Ni", "Ni", "Ni", "Ni", "Ni", "Ni", "Ni", "Ni", "Ni", "B", "B", "B", "B", "B", "B", "B", "B", "B", "B", "B", "B", "B", "B", "B", "B", "Ni", "Ni", "Ni", "Ni", "Ni", "Ni", "Ni", "Ni", "Ni", "Ni", "Ni", "Ni", "Ni", "Ni", "Ni", "Ni", "B", "B", "B", "B", "B", "B", "B", "B", "B", "B", "B", "B", "B", "B", "B", "B", "Ni", "Ni", "Ni", "Ni", "Ni", "Ni", "Ni", "Ni"], "cartesian_positions_angstrom": [[1.055, 10.034, -16.874], [5.068, 10.033, -16.874], [1.072, 6.986, -16.811], [5.086, 6.986, -16.81], [5.086, 1.037, -16.812], [1.073, 1.037, -16.812], [5.1, 4.011, -16.792], [1.087, 4.011, -16.792], [7.095, 10.032, -16.065], [3.081, 10.032, -16.065], [3.083, 4.011, -16.005], [7.097, 4.01, -16.005], [7.098, 7.0, -16.006], [3.085, 7.0, -16.006], [7.098, 1.022, -16.007], [3.085, 1.022, -16.006], [2.085, 11.522, -15.678], [6.098, 11.522, -15.678], [6.098, 8.54, -15.679], [2.084, 8.54, -15.68], [2.091, 5.547, -15.544], [6.104, 5.547, -15.544], [6.104, 2.473, -15.544], [2.091, 2.473, -15.544], [0.085, 8.54, -15.106], [0.085, 11.523, -15.106], [4.098, 11.523, -15.105], [4.098, 8.541, -15.106], [0.086, 5.501, -14.978], [4.099, 5.5, -14.978], [0.086, 2.523, -14.979], [4.099, 2.523, -14.979], [2.024, 10.03, -14.348], [6.038, 10.03, -14.348], [2.052, 4.012, -14.229], [6.065, 4.011, -14.229], [2.053, 7.188, -14.222], [6.066, 7.188, -14.222], [6.066, 0.836, -14.222], [2.052, 0.836, -14.222], [4.082, 4.016, -12.89], [0.069, 4.016, -12.89], [4.092, 7.942, -12.87], [4.094, 0.094, -12.87], [0.078, 7.942, -12.871], [0.081, 0.093, -12.87], [0.039, 10.039, -11.49], [4.052, 10.039, -11.489], [8.013, 2.052, -11.374], [4.0, 2.052, -11.373], [8.012, 5.984, -11.374], [3.999, 5.984, -11.373], [2.039, 10.039, -10.024], [6.053, 10.039, -10.024], [1.995, 2.018, -9.944], [6.008, 2.018, -9.944], [6.007, 6.022, -9.944], [1.994, 6.022, -9.944], [2.019, 12.028, -8.552], [2.018, 8.05, -8.552], [6.031, 8.05, -8.552], [6.032, 12.028, -8.552], [2.007, 4.019, -8.512], [6.02, 4.019, -8.512], [8.036, 8.038, -7.119], [8.036, 12.036, -7.119], [4.023, 8.038, -7.118], [4.023, 12.036, -7.118], [8.028, 4.017, -7.091], [4.014, 4.017, -7.091], [4.014, 2.002, -5.682], [4.014, 6.031, -5.681], [4.015, 10.036, -5.682], [0.001, 2.002, -5.682], [0.001, 6.031, -5.681], [0.001, 10.036, -5.683], [6.02, 10.033, -4.257], [6.02, 2.007, -4.257], [6.02, 6.02, -4.257], [2.007, 10.033, -4.257], [2.007, 2.007, -4.257], [2.007, 6.02, -4.257], [6.02, 12.04, -2.838], [6.02, 4.013, -2.838], [6.02, 8.027, -2.838], [2.007, 12.04, -2.838], [2.007, 4.013, -2.838], [2.007, 8.027, -2.838], [0.0, 8.027, -1.419], [0.0, 0.0, -1.419], [0.0, 4.013, -1.419], [4.013, 8.027, -1.419], [4.013, 0.0, -1.419], [4.013, 4.013, -1.419], [0.0, 10.033, 0.0], [0.0, 2.007, 0.0], [0.0, 6.02, 0.0], [4.013, 10.033, 0.0], [4.013, 2.007, 0.0], [4.013, 6.02, 0.0], [2.007, 6.02, 1.419], [2.007, 10.033, 1.419], [2.007, 2.007, 1.419], [6.02, 6.02, 1.419], [6.02, 10.033, 1.419], [6.02, 2.007, 1.419], [2.007, 8.027, 2.838], [2.007, 12.04, 2.838], [2.007, 4.013, 2.838], [6.02, 8.027, 2.838], [6.02, 12.04, 2.838], [6.02, 4.013, 2.838], [4.013, 4.013, 4.257], [4.013, 8.027, 4.257], [4.013, 0.0, 4.257], [8.027, 4.013, 4.257], [8.027, 8.027, 4.257], [8.027, 0.0, 4.257], [4.013, 6.017, 5.685], [4.014, 10.035, 5.68], [3.974, 2.007, 5.676], [8.036, 6.034, 5.706], [8.038, 10.019, 5.701], [7.981, 2.008, 5.662], [1.946, 2.009, 7.078], [5.979, 2.009, 7.096], [2.032, 9.996, 7.135], [6.014, 10.02, 7.126], [2.031, 6.052, 7.145], [6.011, 6.03, 7.135], [1.933, 12.044, 8.494], [1.926, 4.003, 8.511], [5.996, 12.041, 8.519], [5.983, 4.008, 8.535], [6.156, 8.029, 8.58], [2.384, 8.027, 8.602], [3.948, 0.039, 9.883], [0.257, 8.014, 9.854], [3.937, 3.981, 9.913], [7.978, 11.99, 9.98], [7.966, 4.025, 9.999], [5.08, 8.049, 10.836], [2.656, 8.053, 10.907], [3.859, 1.991, 11.39], [3.615, 5.924, 11.383], [3.63, 10.166, 11.379], [7.849, 1.971, 11.394], [7.805, 6.104, 11.385], [7.816, 9.924, 11.384], [5.764, 9.596, 12.625], [5.762, 6.547, 12.632], [1.757, 6.507, 12.744], [1.767, 9.644, 12.741], [5.806, 0.736, 12.762], [1.792, 0.717, 12.775], [5.803, 3.455, 12.802], [1.789, 3.477, 12.814], [3.727, 8.085, 13.459], [7.748, 11.072, 13.51], [7.759, 8.1, 13.519], [3.744, 11.115, 13.54], [7.746, 5.104, 13.542], [3.744, 5.066, 13.567], [3.748, 2.08, 13.655], [7.766, 2.081, 13.655], [5.76, 11.124, 14.049], [5.758, 5.065, 14.086], [1.739, 8.086, 14.088], [1.735, 11.139, 14.099], [5.74, 8.088, 14.086], [1.735, 5.052, 14.136], [1.753, 2.076, 14.222], [5.773, 2.074, 14.225], [4.768, 9.593, 14.474], [4.769, 6.593, 14.484], [0.745, 0.542, 14.53], [4.775, 0.547, 14.529], [0.748, 9.592, 14.523], [0.746, 6.599, 14.529], [0.744, 3.599, 14.554], [4.772, 3.594, 14.552], [2.757, 9.582, 15.305], [6.762, 9.587, 15.307], [6.766, 6.61, 15.313], [2.76, 6.608, 15.315], [6.784, 0.524, 15.339], [2.768, 0.541, 15.355], [6.788, 3.61, 15.358], [2.772, 3.594, 15.373], [4.776, 11.08, 16.039], [0.764, 11.083, 16.058], [4.788, 2.064, 16.082], [0.766, 2.063, 16.082], [4.781, 5.106, 16.05], [0.766, 5.104, 16.066], [4.776, 8.098, 16.04], [0.762, 8.099, 16.058], [2.783, 11.087, 16.831], [6.79, 11.087, 16.831], [2.78, 2.064, 16.85], [6.795, 2.064, 16.841], [2.784, 5.095, 16.835], [6.792, 5.097, 16.834], [2.786, 8.097, 16.821], [6.793, 8.098, 16.82], [1.848, 9.595, 17.203], [5.856, 9.594, 17.2], [1.849, 0.556, 17.224], [5.863, 0.554, 17.215], [1.849, 3.576, 17.229], [5.864, 3.578, 17.22], [1.85, 6.595, 17.206], [5.86, 6.596, 17.202], [7.894, 9.597, 17.961], [3.883, 9.596, 17.956], [7.894, 0.554, 17.967], [3.883, 0.551, 17.964], [7.895, 3.575, 17.958], [3.885, 3.577, 17.956], [7.895, 6.597, 17.952], [3.884, 6.597, 17.947], [5.88, 11.096, 18.738], [1.868, 11.096, 18.738], [5.879, 2.058, 18.738], [1.866, 2.058, 18.743], [5.878, 5.085, 18.727], [1.865, 5.085, 18.727], [5.88, 8.102, 18.727], [1.868, 8.102, 18.727], [3.902, 11.096, 19.495], [7.914, 11.097, 19.496], [3.895, 2.059, 19.484], [7.907, 2.059, 19.486], [3.896, 5.083, 19.46], [7.908, 5.083, 19.461], [3.896, 8.101, 19.481], [7.909, 8.101, 19.482], [2.967, 9.603, 19.87], [6.979, 9.603, 19.871], [2.966, 0.551, 19.873], [6.978, 0.551, 19.873], [2.964, 3.563, 19.85], [6.976, 3.563, 19.85], [2.964, 6.599, 19.846], [6.977, 6.599, 19.848], [0.977, 9.604, 20.646], [4.99, 9.604, 20.646], [0.975, 0.549, 20.649], [4.989, 0.55, 20.648], [0.964, 3.554, 20.617], [4.978, 3.553, 20.616], [0.965, 6.607, 20.614], [4.979, 6.607, 20.614]]}, "structure_relaxed_in_r2scan": {"lattice_angstrom": [[8.027, 0.0, 0.0], [0.0, 12.04, 0.0], [1.886, -4.954, 38.197]], "species": ["Ni", "Ni", "Ni", "Ni", "Ni", "Ni", "Ni", "Ni", "B", "B", "B", "B", "B", "B", "B", "B", "B", "B", "B", "B", "B", "B", "B", "B", "Ni", "Ni", "Ni", "Ni", "Ni", "Ni", "Ni", "Ni", "Ni", "Ni", "Ni", "Ni", "Ni", "Ni", "Ni", "Ni", "Ge", "Ge", "Ge", "Ge", "Ge", "Ge", "Ge", "Ge", "Ge", "Ge", "Ge", "Ge", "Ge", "Ge", "Ge", "Ge", "Ge", "Ge", "Ge", "Ge", "Ge", "Ge", "Ge", "Ge", "Ge", "Ge", "Ge", "Ge", "Ge", "Ge", "Ge", "Ge", "Ge", "Ge", "Ge", "Ge", "Ge", "Ge", "Ge", "Ge", "Ge", "Ge", "Ge", "Ge", "Ge", "Ge", "Ge", "Ge", "Ge", "Ge", "Ge", "Ge", "Ge", "Ge", "Ge", "Ge", "Ge", "Ge", "Ge", "Ge", "Ge", "Ge", "Ge", "Ge", "Ge", "Ge", "Ge", "Ge", "Ge", "Ge", "Ge", "Ge", "Ge", "Ge", "Ge", "Ge", "Ge", "Ge", "Ge", "Ge", "Ge", "Ge", "Ge", "Ge", "Ge", "Ge", "Ge", "Ge", "Ge", "Ge", "Ge", "Ge", "Ge", "Ge", "Ge", "Ge", "Ge", "Ge", "Ge", "Ge", "Ge", "Ge", "Ni", "Ge", "Ge", "Ge", "Ge", "Ge", "Ge", "Ni", "Ni", "Ni", "Ni", "Ni", "Ni", "Ni", "Ni", "Ni", "Ni", "Ni", "Ni", "Ni", "Ni", "Ni", "Ni", "B", "B", "B", "B", "B", "B", "B", "B", "B", "B", "B", "B", "B", "B", "B", "B", "Ni", "Ni", "Ni", "Ni", "Ni", "Ni", "Ni", "Ni", "Ni", "Ni", "Ni", "Ni", "Ni", "Ni", "Ni", "Ni", "B", "B", "B", "B", "B", "B", "B", "B", "B", "B", "B", "B", "B", "B", "B", "B", "Ni", "Ni", "Ni", "Ni", "Ni", "Ni", "Ni", "Ni", "Ni", "Ni", "Ni", "Ni", "Ni", "Ni", "Ni", "Ni", "B", "B", "B", "B", "B", "B", "B", "B", "B", "B", "B", "B", "B", "B", "B", "B", "Ni", "Ni", "Ni", "Ni", "Ni", "Ni", "Ni", "Ni"], "cartesian_positions_angstrom": [[1.057, 10.03, -16.857], [5.068, 10.033, -16.859], [1.075, 6.98, -16.803], [5.09, 6.979, -16.802], [5.094, 1.046, -16.801], [1.08, 1.046, -16.801], [5.108, 4.012, -16.792], [1.096, 4.014, -16.79], [7.087, 10.032, -16.06], [3.074, 10.032, -16.059], [3.1, 4.013, -15.993], [7.114, 4.012, -15.994], [7.097, 7.006, -15.989], [3.083, 7.006, -15.988], [7.099, 1.019, -15.988], [3.086, 1.02, -15.989], [2.082, 11.531, -15.672], [6.095, 11.53, -15.672], [6.094, 8.535, -15.672], [2.081, 8.534, -15.669], [2.102, 5.545, -15.539], [6.116, 5.544, -15.54], [6.117, 2.482, -15.54], [2.104, 2.482, -15.541], [0.075, 8.545, -15.105], [0.076, 11.519, -15.109], [4.09, 11.518, -15.108], [4.089, 8.545, -15.107], [0.088, 5.512, -14.993], [4.103, 5.511, -14.995], [0.09, 2.513, -14.996], [4.103, 2.514, -14.996], [2.015, 10.034, -14.34], [6.028, 10.033, -14.341], [2.062, 4.012, -14.223], [6.078, 4.013, -14.223], [2.055, 7.178, -14.2], [6.068, 7.177, -14.203], [6.069, 0.849, -14.203], [2.057, 0.849, -14.202], [4.093, 4.02, -12.895], [0.079, 4.021, -12.893], [4.081, 7.993, -12.86], [4.075, 0.031, -12.861], [0.064, 7.988, -12.859], [0.065, 0.032, -12.862], [0.013, 10.031, -11.439], [4.026, 10.033, -11.437], [8.018, 2.037, -11.408], [4.005, 2.037, -11.408], [8.016, 5.992, -11.395], [3.999, 5.993, -11.4], [2.016, 10.035, -9.986], [6.03, 10.035, -9.986], [1.998, 2.003, -9.963], [6.012, 2.002, -9.962], [6.008, 6.028, -9.958], [1.996, 6.028, -9.954], [2.013, 12.031, -8.546], [2.013, 8.041, -8.541], [6.026, 8.04, -8.543], [6.027, 12.03, -8.546], [2.005, 4.014, -8.538], [6.017, 4.014, -8.539], [8.031, 8.034, -7.112], [8.032, 12.036, -7.114], [4.019, 8.034, -7.112], [4.019, 12.036, -7.114], [8.024, 4.014, -7.109], [4.012, 4.014, -7.108], [4.014, 2.004, -5.687], [4.013, 6.024, -5.687], [4.014, 10.035, -5.683], [0.0, 2.004, -5.687], [0.0, 6.024, -5.687], [0.001, 10.035, -5.683], [6.02, 10.033, -4.257], [6.02, 2.007, -4.257], [6.02, 6.02, -4.257], [2.007, 10.033, -4.257], [2.007, 2.007, -4.257], [2.007, 6.02, -4.257], [6.02, 12.04, -2.838], [6.02, 4.013, -2.838], [6.02, 8.027, -2.838], [2.007, 12.04, -2.838], [2.007, 4.013, -2.838], [2.007, 8.027, -2.838], [0.0, 8.027, -1.419], [0.0, 0.0, -1.419], [0.0, 4.013, -1.419], [4.013, 8.027, -1.419], [4.013, 0.0, -1.419], [4.013, 4.013, -1.419], [0.0, 10.033, 0.0], [0.0, 2.007, 0.0], [0.0, 6.02, 0.0], [4.013, 10.033, 0.0], [4.013, 2.007, 0.0], [4.013, 6.02, 0.0], [2.007, 6.02, 1.419], [2.007, 10.033, 1.419], [2.007, 2.007, 1.419], [6.02, 6.02, 1.419], [6.02, 10.033, 1.419], [6.02, 2.007, 1.419], [2.007, 8.027, 2.838], [2.007, 12.04, 2.838], [2.007, 4.013, 2.838], [6.02, 8.027, 2.838], [6.02, 12.04, 2.838], [6.02, 4.013, 2.838], [4.013, 4.013, 4.257], [4.013, 8.027, 4.257], [4.013, 0.0, 4.257], [8.027, 4.013, 4.257], [8.027, 8.027, 4.257], [8.027, 0.0, 4.257], [4.021, 6.018, 5.68], [4.024, 10.035, 5.676], [3.978, 2.007, 5.672], [8.041, 6.035, 5.7], [8.044, 10.019, 5.696], [7.988, 2.008, 5.659], [1.952, 2.012, 7.076], [5.984, 2.013, 7.086], [2.042, 10.011, 7.126], [6.024, 10.033, 7.121], [2.039, 6.043, 7.132], [6.021, 6.022, 7.13], [1.953, 12.054, 8.49], [1.948, 4.003, 8.504], [6.002, 12.056, 8.508], [5.994, 4.002, 8.524], [6.174, 8.032, 8.562], [2.347, 8.03, 8.572], [3.965, 0.044, 9.897], [0.251, 8.024, 9.908], [3.957, 3.987, 9.92], [7.988, 12.004, 9.965], [7.981, 4.029, 9.984], [5.063, 8.056, 10.807], [2.648, 8.053, 10.862], [3.841, 2.005, 11.409], [3.64, 5.942, 11.379], [3.645, 10.158, 11.376], [7.858, 1.988, 11.399], [7.801, 6.091, 11.381], [7.81, 9.96, 11.381], [5.769, 9.586, 12.63], [5.767, 6.56, 12.635], [1.772, 6.543, 12.749], [1.776, 9.611, 12.744], [5.811, 0.739, 12.763], [1.812, 0.736, 12.777], [5.81, 3.434, 12.797], [1.815, 3.444, 12.811], [3.736, 8.078, 13.448], [7.754, 11.082, 13.517], [7.765, 8.089, 13.52], [3.745, 11.118, 13.54], [7.757, 5.091, 13.54], [3.749, 5.059, 13.561], [3.773, 2.075, 13.678], [7.785, 2.076, 13.663], [5.756, 11.118, 14.042], [5.76, 5.063, 14.073], [1.737, 8.084, 14.107], [1.737, 11.135, 14.084], [5.731, 8.087, 14.1], [1.74, 5.05, 14.116], [1.769, 2.071, 14.242], [5.79, 2.07, 14.241], [4.761, 9.59, 14.465], [4.767, 6.587, 14.477], [0.759, 0.54, 14.53], [4.786, 0.543, 14.53], [0.746, 9.598, 14.511], [0.748, 6.583, 14.519], [0.76, 3.598, 14.55], [4.785, 3.594, 14.55], [2.761, 9.571, 15.294], [6.764, 9.579, 15.297], [6.77, 6.61, 15.305], [2.765, 6.613, 15.305], [6.792, 0.516, 15.332], [2.775, 0.533, 15.351], [6.797, 3.615, 15.348], [2.781, 3.602, 15.366], [4.761, 11.069, 16.03], [0.749, 11.077, 16.049], [4.769, 2.061, 16.089], [0.745, 2.06, 16.084], [4.765, 5.108, 16.044], [0.75, 5.101, 16.061], [4.772, 8.094, 16.054], [0.749, 8.095, 16.047], [2.775, 11.08, 16.83], [6.782, 11.083, 16.832], [2.773, 2.065, 16.85], [6.788, 2.064, 16.842], [2.778, 5.099, 16.838], [6.786, 5.096, 16.838], [2.78, 8.094, 16.827], [6.791, 8.095, 16.82], [1.845, 9.588, 17.205], [5.854, 9.591, 17.204], [1.844, 0.553, 17.225], [5.858, 0.551, 17.216], [1.846, 3.578, 17.23], [5.86, 3.58, 17.22], [1.847, 6.598, 17.208], [5.856, 6.595, 17.206], [7.894, 9.593, 17.956], [3.884, 9.596, 17.959], [7.895, 0.553, 17.96], [3.883, 0.547, 17.958], [7.895, 3.575, 17.958], [3.882, 3.581, 17.956], [7.893, 6.596, 17.952], [3.883, 6.594, 17.956], [5.864, 11.094, 18.755], [1.848, 11.096, 18.752], [5.862, 2.057, 18.751], [1.85, 2.056, 18.756], [5.862, 5.084, 18.745], [1.846, 5.083, 18.742], [5.86, 8.1, 18.739], [1.85, 8.1, 18.746], [3.891, 11.097, 19.502], [7.903, 11.097, 19.5], [3.886, 2.056, 19.495], [7.897, 2.056, 19.496], [3.884, 5.081, 19.481], [7.897, 5.081, 19.48], [3.884, 8.102, 19.495], [7.896, 8.102, 19.494], [2.958, 9.606, 19.885], [6.972, 9.604, 19.884], [2.958, 0.551, 19.883], [6.97, 0.552, 19.883], [2.954, 3.561, 19.864], [6.966, 3.56, 19.865], [2.953, 6.598, 19.866], [6.967, 6.599, 19.864], [0.968, 9.607, 20.664], [4.98, 9.604, 20.665], [0.966, 0.548, 20.668], [4.981, 0.55, 20.669], [0.963, 3.553, 20.634], [4.978, 3.551, 20.635], [0.966, 6.608, 20.633], [4.978, 6.611, 20.632]]}}, {"contact_face": "(010)", "contact_strains_percent": [2.5, 0.9], "area_angstrom2": 80.5, "formula": "B54Ge90Ni73", "electron_barrier_eV": 0.58, "hole_barrier_eV": 0.07, "interface_energy_J_per_m2": 0.95, "k_mesh": [4, 4, 1], "largest_force_eV_per_angstrom": 0.071, "relaxation_settled": true, "thickest_mixed_layer_angstrom": 1.6, "contact_atoms": 127, "contact_atoms_over_3.6_angstrom_from_the_semiconductors": 86, "structure_from_the_learned_potential": {"lattice_angstrom": [[4.013, 8.027, 0.0], [-8.027, 4.013, 0.0], [-0.592, -2.432, 37.83]], "species": ["B", "B", "B", "B", "B", "B", "B", "B", "B", "B", "B", "B", "B", "B", "B", "B", "B", "B", "Ni", "Ni", "Ni", "Ni", "Ni", "Ni", "Ni", "Ni", "Ni", "Ni", "Ni", "Ni", "Ni", "Ni", "Ni", "Ni", "Ni", "Ni", "Ge", "Ge", "Ge", "Ge", "Ge", "Ge", "Ge", "Ge", "Ge", "Ni", "Ge", "Ge", "Ge", "Ge", "Ge", "Ge", "Ge", "Ge", "Ge", "Ge", "Ge", "Ge", "Ge", "Ge", "Ge", "Ge", "Ge", "Ge", "Ge", "Ge", "Ge", "Ge", "Ge", "Ge", "Ge", "Ge", "Ge", "Ge", "Ge", "Ge", "Ge", "Ge", "Ge", "Ge", "Ge", "Ge", "Ge", "Ge", "Ge", "Ge", "Ge", "Ge", "Ge", "Ge", "Ge", "Ge", "Ge", "Ge", "Ge", "Ge", "Ge", "Ge", "Ge", "Ge", "Ge", "Ge", "Ge", "Ge", "Ge", "Ge", "Ge", "Ge", "Ge", "Ge", "Ge", "Ge", "Ge", "Ge", "Ge", "Ge", "Ge", "Ge", "Ge", "Ge", "Ge", "Ge", "Ge", "Ge", "Ge", "Ge", "Ge", "Ni", "Ni", "Ni", "Ni", "Ni", "Ni", "Ni", "Ni", "Ni", "Ni", "Ni", "Ni", "Ni", "Ni", "Ni", "Ni", "Ni", "Ni", "B", "B", "B", "B", "B", "B", "B", "B", "B", "B", "B", "B", "B", "B", "B", "B", "B", "B", "Ni", "Ni", "Ni", "Ni", "Ni", "Ni", "Ni", "Ni", "Ni", "Ni", "Ni", "Ni", "Ni", "Ni", "Ni", "Ni", "Ni", "Ni", "B", "B", "B", "B", "B", "B", "B", "B", "B", "B", "B", "B", "B", "B", "B", "B", "B", "B", "Ni", "Ni", "Ni", "Ni", "Ni", "Ni", "Ni", "Ni", "Ni", "Ni", "Ni", "Ni", "Ni", "Ni", "Ni", "Ni", "Ni", "Ni"], "cartesian_positions_angstrom": [[-0.757, 6.455, -16.598], [0.591, 9.127, -16.578], [-2.087, 10.47, -16.57], [-3.433, 7.81, -16.566], [-2.088, 3.787, -16.561], [1.917, 5.111, -16.557], [3.259, 7.793, -16.551], [0.581, 2.438, -16.539], [-4.771, 5.114, -16.545], [-2.089, 7.141, -15.591], [-0.737, 9.772, -15.585], [-3.431, 11.138, -15.564], [0.571, 5.778, -15.578], [-4.761, 8.484, -15.566], [-3.422, 4.46, -15.574], [1.908, 8.459, -15.569], [-6.107, 5.769, -15.555], [-0.758, 3.129, -15.553], [-1.428, 5.166, -15.11], [-0.075, 7.752, -15.101], [-2.757, 2.438, -15.066], [-2.726, 9.149, -15.081], [2.536, 6.458, -15.066], [-4.102, 6.488, -15.046], [-0.124, 1.111, -15.034], [-5.386, 3.701, -15.038], [1.257, 3.771, -15.022], [-6.092, 5.636, -13.568], [-3.49, 11.101, -13.552], [-2.055, 7.191, -13.557], [-0.648, 9.609, -13.55], [-3.3, 4.503, -13.542], [-0.847, 3.252, -13.522], [-4.673, 8.595, -13.528], [0.462, 5.809, -13.529], [1.823, 8.422, -13.516], [-5.254, 3.603, -12.559], [1.278, 3.828, -12.545], [-0.176, 1.09, -12.53], [-4.117, 6.545, -12.508], [-2.664, 9.175, -12.346], [2.47, 6.432, -12.339], [-2.763, 2.436, -12.312], [-1.474, 5.27, -12.213], [-0.09, 7.745, -12.139], [-6.43, 4.728, -10.955], [0.5, 2.707, -10.425], [-4.696, 6.076, -10.107], [-2.792, 9.906, -9.926], [-1.921, 2.19, -9.91], [2.734, 6.105, -9.879], [-2.223, 5.86, -9.808], [-5.893, 8.005, -8.709], [-6.072, 3.983, -8.736], [-2.015, 7.976, -8.551], [2.073, 8.105, -8.606], [-2.032, 3.997, -8.31], [0.037, 8.029, -7.187], [0.034, 0.077, -7.137], [-3.993, 8.002, -7.068], [0.11, 4.029, -7.112], [-4.131, 3.968, -7.11], [-0.016, 9.999, -5.693], [-4.039, 5.985, -5.675], [-4.009, 10.066, -5.701], [0.026, 2.038, -5.669], [0.02, 6.043, -5.704], [2.007, 6.02, -4.257], [-2.007, 2.007, -4.257], [-2.007, 6.02, -4.257], [-2.007, 10.033, -4.257], [-6.02, 6.02, -4.257], [2.007, 8.027, -2.838], [-2.007, 4.013, -2.838], [-2.007, 8.027, -2.838], [-6.02, 4.013, -2.838], [-6.02, 8.027, -2.838], [-4.013, 8.027, -1.419], [0.0, 0.0, -1.419], [0.0, 4.013, -1.419], [0.0, 8.027, -1.419], [-4.013, 4.013, -1.419], [-4.013, 10.033, 0.0], [0.0, 2.007, 0.0], [0.0, 6.02, 0.0], [0.0, 10.033, 0.0], [-4.013, 6.02, 0.0], [-2.007, 6.02, 1.419], [-2.007, 10.033, 1.419], [-6.02, 6.02, 1.419], [2.007, 6.02, 1.419], [-2.007, 2.007, 1.419], [-2.007, 8.027, 2.838], [-6.02, 4.013, 2.838], [-6.02, 8.027, 2.838], [2.007, 8.027, 2.838], [-2.007, 4.013, 2.838], [0.0, 4.013, 4.257], [0.0, 8.027, 4.257], [-4.013, 4.013, 4.257], [-4.013, 8.027, 4.257], [0.0, 0.0, 4.257], [-0.04, 5.958, 5.705], [-0.005, 10.033, 5.62], [-3.975, 6.08, 5.702], [-3.952, 10.022, 5.72], [-0.067, 2.016, 5.717], [-6.037, 6.091, 7.055], [2.019, 5.944, 7.062], [-2.123, 2.018, 7.152], [-1.899, 10.012, 7.157], [-2.01, 6.01, 7.279], [-5.498, 4.122, 8.375], [1.479, 7.914, 8.382], [-2.931, 3.976, 8.491], [-1.088, 8.045, 8.492], [1.997, 4.01, 8.588], [-0.005, 0.026, 9.35], [-4.741, 7.478, 10.73], [0.717, 4.589, 10.735], [-2.01, 6.048, 10.874], [-3.361, 10.012, 10.873], [-0.676, 2.074, 10.876], [-5.877, 4.645, 10.939], [-3.235, 3.482, 10.955], [-0.787, 8.587, 10.95], [1.868, 7.42, 10.948], [0.001, 0.031, 11.972], [-4.028, 5.558, 12.025], [0.014, 6.514, 12.028], [-1.256, 10.635, 12.009], [-2.777, 1.426, 12.011], [-6.642, 6.65, 12.036], [2.618, 5.407, 12.036], [-1.196, 4.079, 12.066], [-2.841, 8.019, 12.067], [-0.68, 2.005, 13.522], [-3.355, 10.08, 13.524], [1.988, 7.414, 13.532], [-3.32, 3.43, 13.529], [-6.006, 4.654, 13.533], [-0.711, 8.639, 13.53], [-2.014, 6.045, 13.545], [0.71, 4.652, 13.603], [-4.737, 7.414, 13.604], [-0.006, 0.02, 14.027], [-4.016, 5.398, 14.058], [-5.349, 2.677, 14.039], [-2.694, 1.368, 14.038], [-0.01, 6.677, 14.058], [-6.698, 6.681, 14.07], [2.67, 5.39, 14.071], [-1.327, 4.04, 14.072], [-2.704, 8.039, 14.074], [-4.022, 2.022, 15.016], [-1.345, 0.692, 15.037], [1.332, 6.048, 15.052], [-6.697, 3.356, 15.04], [-5.361, 6.023, 15.054], [-4.018, 8.735, 15.06], [-2.677, 4.713, 15.054], [-0.012, 3.338, 15.059], [-1.351, 7.363, 15.057], [0.658, 8.046, 15.598], [-4.688, 10.732, 15.603], [-2.016, 9.387, 15.599], [-0.68, 5.37, 15.618], [-6.026, 8.041, 15.646], [-3.346, 6.703, 15.621], [-2.012, 2.686, 15.597], [-7.364, 5.353, 15.6], [-4.684, 4.025, 15.6], [-1.346, 0.681, 17.106], [-6.696, 3.361, 17.109], [-4.022, 2.021, 17.1], [1.333, 6.043, 17.113], [-4.016, 8.719, 17.118], [-1.343, 7.381, 17.111], [-0.011, 3.35, 17.113], [-5.361, 6.025, 17.115], [-2.686, 4.691, 17.11], [0.663, 8.045, 17.66], [3.338, 6.706, 17.671], [-2.014, 9.384, 17.666], [-0.676, 5.367, 17.668], [2.0, 4.028, 17.677], [-3.354, 6.706, 17.673], [-2.018, 2.685, 17.66], [0.66, 1.347, 17.669], [-4.693, 4.026, 17.663], [2.0, 7.376, 18.651], [-3.35, 10.051, 18.655], [-0.674, 8.716, 18.644], [0.66, 4.697, 18.644], [-4.691, 7.373, 18.652], [-2.014, 6.035, 18.64], [-0.68, 2.014, 18.646], [-6.03, 4.693, 18.655], [-3.357, 3.356, 18.642], [-0.001, 6.71, 19.199], [-5.353, 9.382, 19.213], [-2.68, 8.046, 19.206], [-1.348, 4.018, 19.193], [-6.696, 6.696, 19.209], [-4.027, 5.366, 19.204], [-2.681, 1.351, 19.203], [-8.031, 4.02, 19.215], [-5.363, 2.693, 19.208], [2.007, 7.37, 20.713], [-3.345, 10.041, 20.73], [-0.673, 8.711, 20.701], [0.662, 4.69, 20.688], [-4.694, 7.377, 20.711], [-2.012, 6.031, 20.687], [-0.666, 2.004, 20.707], [-6.038, 4.696, 20.723], [-3.373, 3.368, 20.696]]}, "structure_relaxed_in_r2scan": {"lattice_angstrom": [[4.013, 8.027, 0.0], [-8.027, 4.013, 0.0], [-0.584, -2.425, 37.804]], "species": ["B", "B", "B", "B", "B", "B", "B", "B", "B", "B", "B", "B", "B", "B", "B", "B", "B", "B", "Ni", "Ni", "Ni", "Ni", "Ni", "Ni", "Ni", "Ni", "Ni", "Ni", "Ni", "Ni", "Ni", "Ni", "Ni", "Ni", "Ni", "Ni", "Ge", "Ge", "Ge", "Ge", "Ge", "Ge", "Ge", "Ge", "Ge", "Ni", "Ge", "Ge", "Ge", "Ge", "Ge", "Ge", "Ge", "Ge", "Ge", "Ge", "Ge", "Ge", "Ge", "Ge", "Ge", "Ge", "Ge", "Ge", "Ge", "Ge", "Ge", "Ge", "Ge", "Ge", "Ge", "Ge", "Ge", "Ge", "Ge", "Ge", "Ge", "Ge", "Ge", "Ge", "Ge", "Ge", "Ge", "Ge", "Ge", "Ge", "Ge", "Ge", "Ge", "Ge", "Ge", "Ge", "Ge", "Ge", "Ge", "Ge", "Ge", "Ge", "Ge", "Ge", "Ge", "Ge", "Ge", "Ge", "Ge", "Ge", "Ge", "Ge", "Ge", "Ge", "Ge", "Ge", "Ge", "Ge", "Ge", "Ge", "Ge", "Ge", "Ge", "Ge", "Ge", "Ge", "Ge", "Ge", "Ge", "Ge", "Ge", "Ni", "Ni", "Ni", "Ni", "Ni", "Ni", "Ni", "Ni", "Ni", "Ni", "Ni", "Ni", "Ni", "Ni", "Ni", "Ni", "Ni", "Ni", "B", "B", "B", "B", "B", "B", "B", "B", "B", "B", "B", "B", "B", "B", "B", "B", "B", "B", "Ni", "Ni", "Ni", "Ni", "Ni", "Ni", "Ni", "Ni", "Ni", "Ni", "Ni", "Ni", "Ni", "Ni", "Ni", "Ni", "Ni", "Ni", "B", "B", "B", "B", "B", "B", "B", "B", "B", "B", "B", "B", "B", "B", "B", "B", "B", "B", "Ni", "Ni", "Ni", "Ni", "Ni", "Ni", "Ni", "Ni", "Ni", "Ni", "Ni", "Ni", "Ni", "Ni", "Ni", "Ni", "Ni", "Ni"], "cartesian_positions_angstrom": [[-0.764, 6.448, -16.56], [0.588, 9.129, -16.546], [-2.097, 10.47, -16.531], [-3.444, 7.795, -16.524], [-2.093, 3.777, -16.512], [1.913, 5.113, -16.521], [3.251, 7.778, -16.515], [0.574, 2.435, -16.486], [-4.774, 5.118, -16.496], [-2.093, 7.127, -15.555], [-0.747, 9.774, -15.564], [-3.435, 11.128, -15.522], [0.563, 5.796, -15.544], [-4.768, 8.477, -15.528], [-3.418, 4.454, -15.529], [1.893, 8.444, -15.535], [-6.116, 5.773, -15.521], [-0.768, 3.123, -15.498], [-1.414, 5.156, -15.066], [-0.098, 7.774, -15.108], [-2.767, 2.421, -15.032], [-2.749, 9.136, -15.062], [2.549, 6.446, -15.039], [-4.094, 6.479, -15.005], [-0.136, 1.079, -15.002], [-5.389, 3.714, -15.011], [1.228, 3.818, -14.993], [-6.115, 5.711, -13.537], [-3.465, 11.057, -13.493], [-2.045, 7.222, -13.511], [-0.694, 9.581, -13.522], [-3.257, 4.468, -13.498], [-0.864, 3.233, -13.454], [-4.672, 8.557, -13.478], [0.443, 5.938, -13.478], [1.746, 8.358, -13.47], [-5.233, 3.621, -12.582], [1.243, 3.912, -12.561], [-0.228, 1.04, -12.56], [-4.114, 6.503, -12.462], [-2.658, 9.157, -12.277], [2.471, 6.419, -12.283], [-2.809, 2.379, -12.3], [-1.469, 5.319, -12.176], [-0.124, 7.777, -11.896], [-6.439, 4.723, -11.017], [0.335, 2.629, -10.592], [-4.745, 6.066, -10.062], [-2.8, 9.867, -9.883], [-2.045, 2.181, -9.909], [2.733, 6.088, -9.841], [-2.245, 5.874, -9.791], [-5.84, 7.972, -8.674], [-6.055, 3.964, -8.754], [-2.038, 7.969, -8.5], [2.069, 8.097, -8.59], [-2.031, 3.992, -8.315], [0.036, 8.023, -7.181], [0.042, 0.091, -7.136], [-4.0, 8.013, -7.012], [0.117, 3.995, -7.136], [-4.12, 3.978, -7.094], [-0.015, 9.995, -5.689], [-4.043, 5.99, -5.656], [-4.002, 10.081, -5.693], [0.03, 2.035, -5.665], [0.023, 6.025, -5.718], [2.007, 6.02, -4.257], [-2.007, 2.007, -4.257], [-2.007, 6.02, -4.257], [-2.007, 10.033, -4.257], [-6.02, 6.02, -4.257], [2.007, 8.027, -2.838], [-2.007, 4.013, -2.838], [-2.007, 8.027, -2.838], [-6.02, 4.013, -2.838], [-6.02, 8.027, -2.838], [-4.013, 8.027, -1.419], [0.0, 0.0, -1.419], [0.0, 4.013, -1.419], [0.0, 8.027, -1.419], [-4.013, 4.013, -1.419], [-4.013, 10.033, 0.0], [0.0, 2.007, 0.0], [0.0, 6.02, 0.0], [0.0, 10.033, 0.0], [-4.013, 6.02, 0.0], [-2.007, 6.02, 1.419], [-2.007, 10.033, 1.419], [-6.02, 6.02, 1.419], [2.007, 6.02, 1.419], [-2.007, 2.007, 1.419], [-2.007, 8.027, 2.838], [-6.02, 4.013, 2.838], [-6.02, 8.027, 2.838], [2.007, 8.027, 2.838], [-2.007, 4.013, 2.838], [0.0, 4.013, 4.257], [0.0, 8.027, 4.257], [-4.013, 4.013, 4.257], [-4.013, 8.027, 4.257], [0.0, 0.0, 4.257], [-0.026, 5.961, 5.686], [-0.004, 10.033, 5.623], [-3.992, 6.079, 5.686], [-3.949, 10.026, 5.708], [-0.069, 2.015, 5.709], [-6.051, 6.102, 7.047], [2.033, 5.944, 7.046], [-2.108, 2.022, 7.161], [-1.914, 10.019, 7.163], [-2.009, 6.02, 7.234], [-5.479, 4.135, 8.352], [1.457, 7.909, 8.352], [-2.908, 3.998, 8.505], [-1.116, 8.041, 8.509], [2.002, 4.019, 8.589], [-0.006, 0.016, 9.392], [-4.731, 7.48, 10.712], [0.706, 4.586, 10.709], [-2.008, 6.042, 10.764], [-3.384, 10.0, 10.921], [-0.648, 2.071, 10.924], [-5.872, 4.685, 10.948], [-3.25, 3.469, 10.941], [-0.773, 8.595, 10.943], [1.855, 7.379, 10.95], [-0.002, 0.017, 11.983], [-3.977, 5.551, 12.012], [-0.038, 6.517, 12.017], [-1.282, 10.658, 11.987], [-2.747, 1.405, 11.988], [-6.61, 6.712, 12.023], [2.582, 5.351, 12.025], [-1.216, 4.116, 12.044], [-2.812, 7.962, 12.045], [-0.66, 2.027, 13.509], [-3.368, 10.042, 13.511], [1.98, 7.379, 13.519], [-3.32, 3.41, 13.511], [-6.004, 4.688, 13.518], [-0.708, 8.659, 13.514], [-2.013, 6.038, 13.566], [0.685, 4.668, 13.597], [-4.709, 7.4, 13.595], [-0.006, 0.015, 14.016], [-4.014, 5.386, 14.045], [-5.354, 2.681, 14.015], [-2.686, 1.36, 14.015], [-0.011, 6.684, 14.049], [-6.689, 6.697, 14.056], [2.662, 5.372, 14.059], [-1.33, 4.033, 14.063], [-2.696, 8.038, 14.064], [-4.019, 2.022, 14.985], [-1.343, 0.687, 15.004], [1.332, 6.045, 15.039], [-6.696, 3.356, 15.007], [-5.359, 6.024, 15.038], [-4.02, 8.727, 15.043], [-2.682, 4.698, 15.036], [-0.007, 3.341, 15.042], [-1.343, 7.372, 15.038], [0.667, 8.048, 15.6], [-4.685, 10.727, 15.606], [-2.016, 9.392, 15.598], [-0.677, 5.366, 15.624], [-6.026, 8.039, 15.639], [-3.35, 6.702, 15.624], [-2.011, 2.678, 15.597], [-7.367, 5.356, 15.606], [-4.691, 4.021, 15.598], [-1.342, 0.68, 17.089], [-6.694, 3.362, 17.091], [-4.022, 2.024, 17.078], [1.343, 6.042, 17.098], [-4.013, 8.719, 17.098], [-1.338, 7.385, 17.091], [-0.017, 3.348, 17.096], [-5.365, 6.025, 17.098], [-2.692, 4.685, 17.091], [0.668, 8.049, 17.654], [3.342, 6.706, 17.671], [-2.012, 9.389, 17.663], [-0.676, 5.367, 17.668], [2.002, 4.027, 17.675], [-3.352, 6.705, 17.672], [-2.02, 2.678, 17.658], [0.662, 1.345, 17.667], [-4.696, 4.023, 17.66], [2.003, 7.377, 18.648], [-3.348, 10.052, 18.651], [-0.671, 8.721, 18.639], [0.662, 4.697, 18.637], [-4.687, 7.374, 18.648], [-2.013, 6.035, 18.633], [-0.679, 2.011, 18.643], [-6.028, 4.694, 18.653], [-3.358, 3.348, 18.638], [-0.003, 6.719, 19.208], [-5.358, 9.387, 19.222], [-2.677, 8.052, 19.216], [-1.347, 4.013, 19.202], [-6.694, 6.693, 19.222], [-4.024, 5.359, 19.214], [-2.683, 1.348, 19.217], [-8.035, 4.025, 19.224], [-5.36, 2.692, 19.219], [2.014, 7.371, 20.711], [-3.355, 10.046, 20.718], [-0.675, 8.722, 20.696], [0.667, 4.692, 20.679], [-4.689, 7.377, 20.697], [-2.016, 6.034, 20.673], [-0.671, 2.006, 20.696], [-6.03, 4.698, 20.719], [-3.367, 3.364, 20.693]]}}], "notes_on_the_results": {"notes": ["at hole barriers under 0.02 eV the Fermi level is inside r²SCAN's own valence band, whose holes may hold the barrier up", "in 1 of its 2 cells the two crystals have mixed, so the interface isn't abrupt: the barrier there is that of the mixed layer found, and not of the contact's own crystal and face, and the interface energy includes the heat of that reaction, as far as this thin cell and short search let it go", "the search could add or remove atoms at the chemical potentials given, as if from a reservoir, and the interface energy includes what that gained; had the two crystals been their only source, with pure elements left over, the same cells would give 1.14 J/m², or less if those elements reacted in turn"]}, "run_times": ["structure search with the learned potential PET-MAD, 8 runs (169 to 253 atoms): 778 to 1,726 s each on 16 vCPUs (AMD EPYC).", "r²SCAN relaxation in our DFT code (253 atoms): 215 s on 60 vCPUs (Intel Xeon).", "r²SCAN single point in our DFT code (253 atoms): 771 s on 60 vCPUs (Intel Xeon).", "r²SCAN relaxation in our DFT code (217 atoms): 746 s on 16 vCPUs (Intel Xeon).", "r²SCAN single point in our DFT code (217 atoms): 452 s on 60 vCPUs (AMD EPYC)."]}